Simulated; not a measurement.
{"formula": "Sr3Pd2Al3", "space_group": "Pnma", "property": "relaxed structure and formation energy", "method": {"name": "r²SCAN", "program": "dft", "known_error": "On alloys and other crystals with few anions or none in our tests, it missed measured formation enthalpies by 0.05 eV per atom and volumes by 1.5% on average. Its competing phases and elements may have used any of our builds. Put on one zero, their energies agreed within 0.13 meV per atom in nine of ten, but about one magnetic run in fifty ended in another state."}, "notes": ["A learned potential took the relaxation's first steps, and DFT finished it. No distortion of lower symmetry was looked for, except any that an order of spins or orbitals brings, so the crystal may be unstable against one.", "The hull is built from a list of measured and predicted phases of these elements, in the same method. Most of those were relaxed by a learned potential and then loosely by DFT, which in a few left the potential's cell as it was.", "In our tests the cohesive energies of 22 transition metals missed by 0.4 eV per atom on average, and a compound carries its elements' errors in proportion.", "The states at the Fermi level are averaged over about 0.1 eV.", "A label such as Sr1 counts that element's sites, in the structure's order.", "The formation energy is relative to fcc Sr (ferromagnetic in r²SCAN, unlike the real metal; the moments lower that metal by about 8 meV per Sr atom), fcc Pd (ferromagnetic in r²SCAN, unlike the real metal; the moments lower that metal by about 10 meV per Pd atom) and fcc Al.", "Our list of phases has no other structure of this formula, so none was compared."], "structure": {"cell": {"a": 8.289, "b": 15.765, "c": 6.275}, "sites": [["Sr", "4c", 0.1874, 0.25, 0.1069], ["Sr", "8d", 0.0366, 0.1081, 0.6137], ["Pd", "8d", 0.129, 0.5958, 0.8754], ["Al", "4c", 0.337, 0.25, 0.5779], ["Al", "8d", 0.1592, 0.0371, 0.1053]], "relaxed_in": "r²SCAN", "before_relaxation": {"source": "a calculated one from the Alexandria database", "space_group": "Pnma", "cell": {"a": 8.336, "b": 15.88, "c": 6.239}, "sites": [["Sr", "4c", 0.186, 0.25, 0.1082], ["Sr", "8d", 0.0363, 0.1084, 0.6138], ["Pd", "8d", 0.1258, 0.5973, 0.8778], ["Al", "4c", 0.3375, 0.25, 0.5816], ["Al", "8d", 0.1632, 0.0369, 0.1055]]}}, "values": {"formation_energy_eV_per_atom": -0.494, "energy_above_hull_meV_per_atom": 95, "cohesive_energy_eV_per_atom": 3.54, "band_gap_eV": 0.0, "states_at_fermi_level_per_eV_per_atom": 0.67, "unenhanced_sommerfeld_coefficient_mJ_per_K2_per_mol_of_atoms": 1.58, "density_g_per_cm3": 4.51, "volume_Å3_per_atom": 25.63, "magnetic_order": "none", "dimensions_of_bonding": 3, "is_polar": false, "nearest_neighbours_Å": {"Pd–Al": 2.56, "Sr–Al": 3.13, "Sr–Pd": 3.16}, "neighbours": {"Sr1": "5 Al at 3.13 to 3.54 Å, 4 Pd (2 at 3.33 and 2 at 3.58 Å) and 6 Sr (2 at 3.91, 2 at 4.02 and 2 at 4.08 Å)", "Sr2": "4 Pd at 3.16 to 3.69 Å, 7 Al at 3.31 to 3.60 Å and 4 Sr at 3.74 to 4.08 Å", "Pd": "4 Al at 2.56 to 2.76 Å and 5 Sr at 3.16 to 3.58 Å", "Al1": "2 Pd at 2.76 Å (124° apart) and 7 Sr at 3.13 to 3.54 Å", "Al2": "3 Pd (1 at 2.56, 1 at 2.57 and 1 at 2.61 Å), 1 Al at 3.17 Å and 6 Sr at 3.31 to 3.60 Å"}, "lowest_mixture_of_other_formulas": [{"formula": "SrPdAl2", "space_group": "Cmcm", "share_of_atoms": 0.7, "formation_energy_eV_per_atom": -0.665, "structure_is_by_analogy": true}, {"formula": "Sr6Pd", "space_group": "Pnma", "share_of_atoms": 0.175, "formation_energy_eV_per_atom": -0.217, "structure_is_from": "Alexandria"}, {"formula": "Sr2Pd2Al", "space_group": "C2/c", "share_of_atoms": 0.125, "formation_energy_eV_per_atom": -0.692, "structure_is_by_analogy": true}], "energy_above_that_mixture_meV_per_atom": 95}, "notes_on_the_results": {"notes": ["The Sr₂Pd₂Al in the mixture lies 5 meV per atom below a measured form, which is in space group Fdd2 (COD 1561386).", "No moments survive from a start with parallel spins. The first, coarse run had moments, which died in the relaxation."]}, "run_times": {"relaxation_and_ground_state": ["The learned potential PET-MAD, first guess at the structure, which DFT may not use (32 atoms): 17 s on 4 vCPUs (AMD EPYC).", "r²SCAN single point (32 atoms, 12 k-points, spin-polarised): 80 s on 4 vCPUs (Intel Xeon).", "r²SCAN single point, 3 runs (32 atoms): from 23 s (48 k-points, light settings) to 41 s (120 k-points) on 16 vCPUs (Intel Xeon), summing to 1.7 min.", "r²SCAN relaxation, 2 runs (32 atoms, 48 k-points, spin-polarised, 5 steps): 75 s to 2.3 min each on 16 vCPUs (Intel Xeon).", "r²SCAN single point with band energies (32 atoms, 60 k-points, bands at 86 k-points): 65 s on 16 vCPUs (Intel Xeon).", "Together these used 1.8 vCPU-hours."]}}